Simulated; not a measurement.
{"formula": "TiTa2Ir3", "space_group": "Cmmm", "property": "Bader charges", "method": {"name": "r²SCAN, with Bader's analysis of the density", "program": "our DFT code", "known_error": "In our tests on over 100 crystals, our DFT code's and VASP's mean charges of an element differed by 0.01 e in the median, and by about 0.3 e at most, in perchlorates, where our DFT code's match a calculation with all the electrons."}, "notes": ["Sites are numbered by element in the order of the structure's list, and are given only where an element's atoms differ by 0.05 e or more.", "A Bader charge is not an oxidation state: in a salt it's usually smaller, and in an alloy it also counts how the atoms share the space.", "Our own script averages the atoms' charges, and gives any maximum of the density on a bond between two like atoms of a non-metal or metalloid to those atoms.", "Electrons between the atoms, as in an electride, count as an atom's unless the density has a maximum there.", "The values leave out spin–orbit coupling."], "structure": {"cell": {"a": 4.095, "b": 12.273, "c": 7.422}, "sites": [["Ti", "4i", 0, 0.3304, 0], ["Ta", "2a", 0, 0, 0], ["Ta", "2d", 0, 0, 0.5], ["Ta", "4j", 0, 0.3339, 0.5], ["Ir", "4l", 0, 0.5, 0.2375], ["Ir", "8n", 0, 0.167, 0.2379]], "relaxed_in": "r²SCAN", "starting_structure": "a calculated one from the Alexandria database"}, "values": {"mean_charges_e": {"Ti": 1.52, "Ta": 1.34, "Ir": -1.4}, "charges_of_unlike_sites_e": {"Ta1": 1.49, "Ta2": 1.28, "Ta3": 1.3}, "mean_basin_volumes_Å3": {"Ti": 8.8, "Ta": 12.9, "Ir": 19.5}}, "ground_state": {"method": "r²SCAN", "program": "our DFT code", "energy_above_hull_meV_per_atom": 26, "magnetic_order": "none"}, "run_times": {"this_property": ["Our DFT code, r²SCAN single point with Bader charges (12 atoms, 480 k-points): 52 s on 4 vCPUs (AMD EPYC)."]}}